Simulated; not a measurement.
{"formula": "Cs2AgSbCl6", "space_group": "Fm-3m", "property": "relaxed structure and ground state", "method": {"name": "vdW-DF-cx", "program": "VASP 6.6.1", "in_general": "The crystal is relaxed with density functional theory in VASP, a plane-wave PAW code, using vdW-DF-cx, a nonlocal van der Waals functional, with spin. DFT starts from a learned potential's guess (PET-MAD or PET-OMat) where that lies near the starting structure, and from the starting structure too where the guess goes far. A few collinear magnetic orders are tried wherever a moment survives, and the relaxation keeps the starting symmetry unless such an order lowers it. All this is at 0 K, for perfectly ordered crystals, without zero-point energy, spin–orbit coupling or a Hubbard U. VASP gives the energies, forces and stresses, and our own optimiser moves the atoms and the cell, with the stress corrected for the finite cutoff."}, "structure": {"cell": {"a": 10.612}, "sites": [["Cs", "8c", 0.25, 0.25, 0.25], ["Ag", "4a", 0, 0, 0], ["Sb", "4b", 0.5, 0.5, 0.5], ["Cl", "24e", 0.2506, 0, 0]], "relaxed_in": "vdW-DF-cx", "starting_structure": "a measured one from the Crystallography Open Database", "before_relaxation": {"space_group": "Fm-3m", "cell": {"a": 10.664}, "sites": [["Cs", "8c", 0.25, 0.25, 0.25], ["Ag", "4a", 0, 0, 0], ["Sb", "4b", 0.5, 0.5, 0.5], ["Cl", "24e", 0.2537, 0, 0]]}}, "values": {"volume_Å3_per_atom": 29.88, "density_g_per_cm3": 3.94, "formation_energy_eV_per_atom": -1.451, "band_gap_eV": 1.21, "least_direct_gap_eV": 2.31, "magnetic_order": "none"}, "measured": ["Measured at 213 K: a = 10.664 Å (Tran et al., Materials Horizons, 2017; COD 1546185). The relaxed volume is 1.5% smaller. In the measured cell, the relaxed fractional coordinates put every atom within 0.04 Å of its measured place."], "notes_on_the_results": {"notes": ["Relaxed Cs₂AgSbCl₆: space group Fm-3m, 10 atoms in the primitive cell, 29.88 Å³ per atom, 3.94 g/cm³", "Neighbours: Cs has 12 Cl at 3.75 Å [CsCl₁₂ cuboctahedron]. Ag has 6 Cl at 2.66 Å [AgCl₆ octahedron]. Sb has 6 Cl at 2.65 Å [SbCl₆ octahedron]. Cl has 1 Sb at 2.65 Å, 1 Ag at 2.66 Å (Sb–Cl–Ag 180°) and 4 Cs at 3.75 Å.", "Formation energy: −1.451 eV per atom, from bcc Cs (space group Im-3m), fcc Ag (space group Fm-3m), rhombohedral Sb (space group R-3m) and Cl₂ molecules.", "Magnetism: no moments survive from a start with parallel spins.", "Band gap (vdW-DF-cx): 1.21 eV, indirect, from X to L. The least direct gap is 2.31 eV, at a point near k = (0.78, 0.44, 0.22). Here k is in the reciprocal axes of the conventional cell."]}, "run_times": {"this_calculation": ["VASP, vdW-DF-cx single point, 2 runs (10 atoms): 43 s (16 k-points, spin-polarised, light settings) and 50 s (4×4×4 k-mesh) on 16 vCPUs (AMD EPYC).", "The learned potential PET-OMat, finite-difference Hessian to precondition DFT's relaxation (10 atoms): 8 s on 4 vCPUs (Intel Xeon).", "VASP, vdW-DF-cx relaxation (10 atoms, 16 k-points, 3 steps): 1.8 min on 16 vCPUs (AMD EPYC).", "VASP, vdW-DF-cx single point with band energies (10 atoms, 3×3×3 k-mesh, bands at 34 k-points): 87 s on 16 vCPUs (AMD EPYC).", "Together these used 77 vCPU-minutes."]}}